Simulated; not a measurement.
{"material": "amorphous SiO₂/largely crystalline HfO₂ with an oxide layer of 50% Sc and 50% Sr", "family": "dipole layers between amorphous silica and largely crystalline hafnia", "design": {"dopant": "Sr", "codopant": "Sc", "share": 50}, "added_cations_1e14_per_cm2": {"Sc": 3.63, "Sr": 3.63}, "method": "Learned potentials made this structure. NEP89 quenched the two films, and PET-MAD relaxed them, and then, with every mass set to 25 u, melted the middle of the stack at 5000 K, held it at 3200 K for 4.5 ps, cooled it to 1400 K in 9 ps and then to 100 K, and relaxed it. r²SCAN at 500 eV (PAW, Γ point, dipole correction) then relaxed it for up to 12 steps, towards 0.12 eV/Å. Atoms tagged 0 stayed where the potentials put them, and those tagged 2 moved as one body. The undoped stacks' and crystalline oxides' values were calculated beforehand in the DFT code, with the same PAW files. A threshold shift is the vacuum step of a blank, which is the same stack with a layer of HfO₂, less this stack's.", "check_against_measurements": "This method missed its check: for six elements, differences between mean shifts were 0.32 V off, where 0.25 was allowed and predicting no change gives 0.44. That supports a large change's direction, and not its size. The other quantities are unchecked. Measured with Sc alone, in other stacks: −0.05 V for a whole film of its oxide, with fixed charge taken out (Adachi et al., ECS Transactions 11(4), 157, 2007). Measured with Sr alone, in other stacks: the most negative of five caps of unknown dose (Kirsch et al., Applied Physics Letters, 2008), whose shifts were 0.25 to 0.6 V in size (Sivasubramani et al., VLSI Symposium 2007).", "limits": "There is no silicon channel, gate metal or fixed charge, and the layer was put at the interface by hand. The potentials have no explicit long-range electrostatics. PET-MAD's energies favour large dipoles more than r²SCAN's do, so it probably exaggerates differences between layers. The slab's free faces can set its gap. The melt's height is fixed by an assumed volume for each oxide, which the added thickness mostly repeats.", "note": "This is one small glass. Its step scatters from glass to glass by 0.6 to 1.2 V, depending on the layer, so only the mean of many is a prediction. A state's shares are as the DFT code divides it among the atoms, and another division would give other shares.", "zero_of_the_shifts": "The blank only adds HfO₂ to HfO₂, which should shift nothing, yet its vacuum step lies 0.26 ± 0.05 V from that of the stack with no layer, for an unknown cause. So the zero of these shifts is unsure by about that much, and those from the blank were mostly more negative than the measured ones.", "threshold_shift_of_all_cells_V": {"mean": -0.715, "standard_error": 0.079, "cells": 128, "mean_from_the_stack_with_no_layer": -0.45}, "r2SCAN": {"vacuum_step_hafnia_less_silica_eV": -0.872, "slab_gap_eV": 4.471, "highest_filled_state_shares": {"Si": 0.02, "O": 0.94, "Hf": 0.02, "Sr": 0.0, "Sc": 0.01}, "lowest_empty_state_shares": {"Si": 0.03, "O": 0.41, "Hf": 0.1, "Sr": 0.16, "Sc": 0.3}, "threshold_shift_V": -1.041, "largest_force_left_eV_per_angstrom": 1.444, "dopants": {"Sc": {"effective_coordination_number": 4.38, "oxygen_bond_angstrom": 2.04, "share_of_its_oxygens_on_Si": 0.5, "share_of_its_oxygens_on_Hf": 0.44}, "Sr": {"effective_coordination_number": 5.88, "oxygen_bond_angstrom": 2.559, "share_of_its_oxygens_on_Si": 0.48, "share_of_its_oxygens_on_Hf": 0.57}}, "Si_O_Si_bridges": 43, "oxygens_on_one_Si": 10, "O_O_bonds": 0}, "structure_from_the_learned_potentials": {"cell_angstrom": [10.5, 10.5, 29.0], "elements": "Si Si O O O O Si Si O Si Si Si O O Si O O O O O Si Si Si O Si Si O O Si Si O Si O O O O O Si Si O O O O O O O O O O O Si O Si O O O Si O O O Si O O O O O O O O Si Si O O O O O O O O Hf Hf O Hf Hf O O Hf O O Hf Hf O O O Hf O O O O O O O Hf O O Hf Hf Hf Hf O O Hf Hf O O O Hf Hf O O O O O O Hf O O Hf Hf O O O O Hf O O Hf O O O Hf O Hf O O Sr O O Sc O O Sr O O Sc Sc O Sr Sc O O Sr", "tags": "010100010111011111010101011000001110111100011011101101011010000110011010122222112222222112211212121211111112222112212221112122121212211111221111111111111111111111", "positions_angstrom": [[0.085, 1.847, 6.336], [1.068, 8.181, 9.354], [5.733, 1.923, 8.999], [1.962, 3.769, 11.639], [9.48, 2.924, 5.705], [9.494, 8.159, 6.276], [8.336, 3.964, 6.332], [1.652, 9.016, 12.103], [6.788, 7.422, 6.046], [3.49, 3.316, 11.455], [6.808, 2.065, 10.216], [4.949, 0.639, 12.133], [6.843, 3.628, 5.757], [2.886, 7.878, 12.051], [4.321, 8.245, 11.332], [4.616, 4.225, 12.248], [5.489, 7.51, 12.17], [2.115, 10.202, 13.047], [8.656, 5.58, 6.227], [7.869, 8.223, 12.766], [0.212, 9.227, 6.627], [0.31, 3.76, 11.503], [4.4, 2.756, 8.604], [6.816, 3.086, 13.522], [8.275, 7.118, 6.708], [8.773, 7.55, 9.792], [1.462, 9.239, 10.507], [4.267, 8.167, 5.265], [3.259, 9.254, 6.015], [3.869, 7.798, 8.383], [1.657, 8.867, 5.904], [5.261, 3.991, 6.018], [0.078, 8.694, 12.572], [7.775, 6.664, 10.72], [8.645, 6.056, 16.484], [4.216, 2.88, 5.393], [4.466, 9.842, 11.31], [9.042, 9.216, 12.171], [7.028, 6.991, 12.123], [3.704, 3.434, 9.856], [1.594, 2.156, 5.787], [10.28, 0.24, 6.14], [2.362, 7.375, 8.811], [4.638, 7.822, 9.793], [5.102, 0.288, 13.698], [8.092, 7.309, 8.328], [8.295, 1.755, 9.631], [3.835, 1.802, 11.898], [6.796, 3.558, 10.911], [3.715, 9.208, 7.585], [6.253, 4.079, 12.374], [8.827, 9.035, 10.536], [5.203, 6.975, 5.944], [6.89, 5.528, 12.839], [8.313, 3.641, 7.912], [9.157, 8.841, 16.135], [8.582, 7.382, 15.546], [0.012, 2.103, 7.938], [10.358, 7.138, 9.715], [4.516, 6.73, 7.384], [3.172, 1.799, 6.064], [5.078, 5.465, 5.318], [3.427, 1.845, 7.675], [10.412, 5.172, 12.297], [10.151, 3.629, 9.979], [3.462, 0.288, 5.508], [4.916, 3.97, 7.63], [8.812, 0.09, 12.992], [6.379, 1.064, 11.424], [9.313, 2.744, 8.806], [10.248, 5.459, 13.921], [0.502, 9.185, 8.246], [8.105, 0.618, 18.047], [4.297, 4.146, 21.922], [1.82, 2.391, 23.68], [4.629, 5.896, 23.734], [9.879, 2.389, 23.735], [1.82, 5.894, 23.681], [8.172, 2.328, 20.058], [9.437, 5.802, 18.355], [3.186, 9.393, 22.207], [7.069, 9.395, 23.679], [5.774, 7.642, 23.309], [0.523, 4.138, 23.31], [4.297, 0.644, 21.923], [1.769, 7.644, 21.722], [0.522, 7.64, 23.309], [5.561, 7.456, 17.868], [2.23, 1.346, 15.333], [0.525, 0.639, 23.31], [8.437, 9.392, 22.207], [0.388, 5.824, 19.87], [5.401, 4.065, 17.946], [9.549, 0.641, 21.922], [4.202, 2.4, 18.518], [7.019, 7.64, 21.722], [0.375, 9.26, 19.562], [1.82, 9.391, 23.68], [5.417, 0.815, 18.028], [7.071, 5.895, 23.682], [5.638, 5.865, 19.785], [2.883, 9.406, 20.036], [6.766, 4.138, 19.617], [2.932, 0.692, 18.16], [5.621, 2.43, 19.959], [1.561, 7.559, 19.542], [1.503, 4.104, 19.601], [3.186, 5.896, 22.208], [5.772, 0.642, 23.31], [4.628, 9.392, 23.734], [7.067, 2.391, 23.679], [4.182, 9.531, 18.261], [9.334, 9.46, 18.24], [9.88, 5.89, 23.732], [1.769, 4.143, 21.724], [4.647, 9.462, 16.218], [8.436, 2.389, 22.208], [8.437, 5.89, 22.207], [4.626, 2.396, 23.735], [8.378, 7.662, 18.409], [2.903, 2.415, 20.082], [0.48, 7.146, 17.733], [9.547, 4.138, 21.923], [0.126, 0.676, 17.931], [3.186, 2.395, 22.207], [7.019, 0.642, 21.723], [8.162, 9.513, 20.048], [5.772, 4.144, 23.311], [9.435, 2.309, 18.448], [7.017, 4.144, 21.724], [8.155, 5.784, 20.038], [1.769, 0.645, 21.722], [9.548, 7.641, 21.92], [6.796, 7.603, 19.614], [8.135, 3.978, 18.104], [2.923, 5.841, 19.964], [6.769, 0.64, 19.613], [0.377, 2.338, 19.868], [4.298, 7.644, 21.921], [9.879, 9.39, 23.734], [1.506, 0.561, 19.576], [2.996, 7.713, 18.097], [4.181, 5.798, 18.283], [5.644, 9.355, 19.67], [2.076, 8.784, 15.393], [0.233, 10.403, 14.804], [1.129, 5.687, 14.784], [8.768, 1.67, 15.348], [8.746, 2.248, 13.48], [3.83, 6.136, 16.227], [7.008, 7.699, 15.247], [1.332, 3.438, 15.771], [2.848, 4.038, 18.026], [9.389, 6.83, 14.235], [1.883, 7.082, 16.141], [3.268, 10.383, 14.742], [9.531, 4.111, 14.498], [7.427, 4.066, 15.747], [5.172, 7.596, 15.92], [10.3, 2.498, 12.347], [0.13, 4.001, 17.949], [7.056, 10.37, 15.164]]}, "structure_after_r2SCAN": {"cell_angstrom": [10.5, 10.5, 29.0], "elements": "Si Si O O O O Si Si O Si Si Si O O Si O O O O O Si Si Si O Si Si O O Si Si O Si O O O O O Si Si O O O O O O O O O O O Si O Si O O O Si O O O Si O O O O O O O O Si Si O O O O O O O O Hf Hf O Hf Hf O O Hf O O Hf Hf O O O Hf O O O O O O O Hf O O Hf Hf Hf Hf O O Hf Hf O O O Hf Hf O O O O O O Hf O O Hf Hf O O O O Hf O O Hf O O O Hf O Hf O O Sr O O Sc O O Sr O O Sc Sc O Sr Sc O O Sr", "tags": "010100010111011111010101011000001110111100011011101101011010000110011010122222112222222112211212121211111112222112212221112122121212211111221111111111111111111111", "positions_angstrom": [[0.085, 1.847, 6.336], [1.055, 8.166, 9.354], [5.733, 1.923, 8.999], [1.945, 3.354, 11.737], [9.48, 2.924, 5.705], [9.494, 8.159, 6.276], [8.336, 3.964, 6.332], [1.632, 8.932, 12.178], [6.788, 7.422, 6.046], [3.505, 3.086, 11.462], [6.844, 1.943, 10.169], [5.085, 0.46, 12.123], [6.843, 3.628, 5.757], [2.897, 7.824, 12.126], [4.332, 8.094, 11.352], [4.61, 4.0, 12.282], [5.455, 7.283, 12.192], [2.038, 10.124, 13.178], [8.656, 5.58, 6.227], [7.795, 8.069, 12.831], [0.212, 9.227, 6.627], [0.306, 3.428, 11.425], [4.4, 2.756, 8.604], [6.862, 2.786, 13.363], [8.275, 7.118, 6.708], [8.765, 7.478, 9.807], [1.433, 9.161, 10.58], [4.267, 8.167, 5.265], [3.259, 9.254, 6.015], [3.869, 7.798, 8.383], [1.657, 8.867, 5.904], [5.261, 3.991, 6.018], [0.08, 8.488, 12.636], [7.791, 6.554, 10.734], [8.722, 5.327, 16.073], [4.216, 2.88, 5.393], [4.554, 9.673, 11.327], [9.034, 9.009, 12.259], [7.017, 6.796, 12.144], [3.662, 3.359, 9.879], [1.594, 2.156, 5.787], [10.28, 0.24, 6.14], [2.362, 7.375, 8.811], [4.629, 7.714, 9.802], [5.198, 0.066, 13.681], [8.092, 7.309, 8.328], [8.319, 1.684, 9.558], [3.955, 1.591, 11.847], [6.777, 3.441, 10.822], [3.715, 9.208, 7.585], [6.259, 3.856, 12.302], [8.808, 8.925, 10.625], [5.203, 6.975, 5.944], [6.862, 5.291, 12.765], [8.313, 3.641, 7.912], [8.98, 8.161, 15.779], [8.449, 6.699, 15.252], [0.012, 2.103, 7.938], [10.355, 7.1, 9.691], [4.516, 6.73, 7.384], [3.172, 1.799, 6.064], [5.078, 5.465, 5.318], [3.427, 1.845, 7.675], [10.427, 4.841, 12.132], [10.202, 3.554, 9.918], [3.462, 0.288, 5.508], [4.916, 3.97, 7.63], [8.838, -0.154, 13.136], [6.481, 0.885, 11.355], [9.313, 2.744, 8.806], [10.164, 5.02, 13.719], [0.502, 9.185, 8.246], [7.926, -0.355, 17.59], [4.08, 3.229, 21.47], [1.604, 1.474, 23.228], [4.412, 4.978, 23.282], [9.662, 1.471, 23.282], [1.604, 4.976, 23.228], [7.927, 1.434, 19.521], [9.245, 4.949, 17.998], [2.97, 8.475, 21.755], [6.852, 8.477, 23.226], [5.558, 6.724, 22.856], [0.306, 3.221, 22.857], [4.08, -0.274, 21.471], [1.552, 6.726, 21.269], [0.305, 6.722, 22.856], [5.262, 6.622, 17.457], [3.186, 1.22, 15.842], [0.308, -0.278, 22.858], [8.22, 8.474, 21.754], [0.217, 4.987, 19.408], [5.208, 3.223, 17.37], [9.332, -0.277, 21.47], [3.876, 1.429, 17.754], [6.803, 6.722, 21.269], [0.178, 8.461, 19.391], [1.604, 8.474, 23.228], [5.258, -0.153, 17.483], [6.854, 4.977, 23.229], [5.429, 4.938, 19.323], [2.73, 8.426, 19.636], [6.517, 3.177, 19.155], [2.744, -0.379, 17.803], [5.347, 1.516, 19.315], [1.369, 6.755, 19.2], [1.283, 3.198, 19.141], [2.969, 4.978, 21.755], [5.555, -0.275, 22.857], [4.412, 8.475, 23.282], [6.85, 1.474, 23.226], [4.033, 8.56, 17.889], [9.232, 8.462, 17.966], [9.663, 4.972, 23.28], [1.552, 3.225, 21.272], [4.589, 8.595, 15.771], [8.219, 1.472, 21.756], [8.22, 4.973, 21.754], [4.41, 1.478, 23.283], [8.044, 6.768, 17.928], [2.694, 1.504, 19.536], [0.136, 6.724, 17.474], [9.33, 3.221, 21.471], [-0.035, -0.324, 17.473], [2.97, 1.477, 21.754], [6.802, -0.276, 21.27], [7.959, 8.578, 19.636], [5.555, 3.226, 22.858], [9.207, 1.451, 17.699], [6.8, 3.226, 21.272], [7.942, 4.914, 19.628], [1.552, -0.273, 21.27], [9.331, 6.724, 21.468], [6.551, 6.701, 19.197], [7.945, 3.222, 17.693], [2.733, 4.995, 19.561], [6.585, -0.216, 19.134], [0.159, 1.466, 19.249], [4.081, 6.727, 21.468], [9.662, 8.472, 23.281], [1.282, -0.281, 19.161], [2.75, 6.818, 17.687], [3.958, 4.914, 17.87], [5.452, 8.477, 19.288], [1.983, 8.461, 15.349], [0.182, 9.95, 15.006], [1.008, 5.354, 14.555], [8.911, 1.303, 15.598], [8.802, 1.922, 13.452], [3.542, 5.312, 15.793], [6.841, 6.78, 15.034], [1.708, 3.194, 15.419], [2.659, 3.263, 17.628], [9.196, 6.31, 13.856], [1.658, 6.69, 15.917], [3.423, 10.03, 14.757], [9.571, 3.608, 14.26], [7.008, 3.705, 15.577], [4.938, 6.726, 15.451], [10.173, 2.135, 12.113], [-0.021, 3.262, 17.463], [6.921, 9.693, 15.263]]}, "run_times": ["melt and quench of 2 cells with the learned potential PET-MAD, 64 runs (162 atoms): 1,805 to 4,701 s each on 4 vCPUs (AMD EPYC, Intel Xeon).", "r²SCAN relaxation, 128 runs (162 atoms): 118 to 1,779 s each on 16 vCPUs (AMD EPYC, Intel Xeon).", "HSE06 single point, 4 runs (162 atoms): 430 to 992 s each on 16 vCPUs (AMD EPYC, Intel Xeon)."]}